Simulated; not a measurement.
{"formula": "SrGa2O4", "space_group": "P2_1/c", "property": "point defect", "of": {"defect": "Sr vacancy", "site": ["Sr", "4e", 0.2208, 0.6089, 0.2256]}, "method": {"name": "r²SCAN supercell at one k-point, searched from several starting structures in PBEsol, corrected for its size, and set against HSE06's band edges", "program": "VASP 6.6.1, with our DFT code for the band edges and the permittivity, and pydefect 0.10.1 for the correction"}, "notes": ["Only the nearest neighbours are listed, so longer bonds may be left out. An element's sites are numbered in the order in which the structure lists them.", "The remaining notes are on the crystal's structure and ground state.", "The gap in r²SCAN is typically 20 to 30% too narrow, by our tests."], "caution": "Some of these results are doubtful; see the notes after them.", "values": {"stable_charges": null, "transition_levels": null, "formation_energy_with_fermi_level_at_valence_band_top_eV": null, "formation_energy_with_fermi_level_in_mid_gap_eV": null}, "structure": {"cell": {"a": 8.119, "b": 10.752, "c": 12.002, "beta": 131.05}, "sites": [["Sr", "4e", 0.2035, 0.1532, 0.1994], ["Sr", "4e", 0.2208, 0.6089, 0.2256], ["Ga", "4e", 0.1683, 0.1144, 0.905], ["Ga", "4e", 0.2585, 0.6142, 0.9296], ["Ga", "4e", 0.3486, 0.1371, 0.5677], ["Ga", "4e", 0.4025, 0.6348, 0.593], ["O", "4e", 0.0829, 0.5353, 0.7498], ["O", "4e", 0.1056, 0.2413, 0.4542], ["O", "4e", 0.1852, 0.7164, 0.4163], ["O", "4e", 0.2449, 0.5197, 0.0524], ["O", "4e", 0.3165, 0.0266, 0.0794], ["O", "4e", 0.3144, 0.1165, 0.8355], ["O", "4e", 0.4524, 0.135, 0.472], ["O", "4e", 0.4637, 0.7176, 0.7516]], "relaxed_in": "r²SCAN", "starting_structure": "a calculated one from the Materials Project"}, "ground_state": {"method": "r²SCAN", "program": "our DFT code", "energy_above_hull_meV_per_atom": 0, "magnetic_order": "none"}, "notes_on_the_results": {"notes": ["Charges from +4 to −2 were calculated, in a supercell of 112 atoms whose images lie 12.0 Å apart. There, at one mean-value k-point, away from Γ, VASP relaxed 98 defect structures with PBEsol, and then, with r²SCAN, the best at each charge that the defect held. A relaxation stops, often at its first step in the second functional, once it is predicted to gain under 4 meV more in the first or 8 meV in the second, and that gain is counted. One that runs out of steps may have up to 50 meV left. The size correction (after Kumagai and Oba) uses a static permittivity of 8.9 to 13.2 by axis. Each of two sites of Sr had its own search through the charges. The numbers here are for the site Sr2, on which the defect costs least in PBEsol at a charge of −2.", "The band edges are HSE06's, by our DFT code, 4.5 eV apart. Aligned by the mean electrostatic potential, HSE06's valence-band top lies 0.80 eV below r²SCAN's, and its conduction-band bottom 0.33 eV above r²SCAN's, whose gap is 3.39 eV with the supercell's settings. Unless it is said below, a deep level stays put while those edges move, so its depth changes by that edge's shift.", "The defect's levels aren't settled, since at a charge of 0 a run didn't finish or didn't settle.", "The study goes on without counting those runs of the defect, so none of the numbers below is settled. As the Fermi level rises through the gap, the defect's charge goes from +2 to −1, then −2. (+2/−1) isn't settled: at a charge of 0, a state that holds its hole may be missing. The charge of +2 may not be stable at all, since the state at a charge of 0 may lie lower. (−1/−2) lies 1.92 eV above the valence-band top and 2.61 eV below the conduction-band bottom: its hole traps itself on a pair of O that were 2.92 Å apart. That comes from the closed shell's own orbital, counted from the band edge, which avoids the self-interaction that spreads such a carrier. This level moves with that edge, so HSE06's shift is no part of its depth.", "At a charge of −2, its 5 nearest O (at first 2.41 to 2.74 Å away) move by 0.1 to 0.3 Å outwards. At a charge of +2, one O atom nearby moves 3.4 Å, into the empty site, and then has 2 O at 1.49 Å. At a charge of −1 the defect has the trapped hole. It is shared by two O, which close from 2.92 to 2.32 Å and hold 44% of its orbital each.", "Formation energy, not settled: 2.85 eV with the Fermi level in mid-gap (4.23 eV at the valence-band top and −1.68 eV at the conduction-band bottom), under the conditions of growth that favour the defect most, with a chemical potential, counted from the element at 0 K, of −5.67 eV for Sr, in equilibrium with O₂ gas at 1000 K and 1 bar and solid SrGa₁₂O₁₉ from the Materials Project. Under the conditions that favour it least, it costs 2.98 eV more. Where the energy is below zero, the defect would form until it had moved the Fermi level.", "At a charge of −1 the defect can capture an electron from the conduction-band bottom, which frees 2.61 eV. Its luminescence isn't settled, since its levels aren't, so these numbers are only for information. The atoms then move, by 3.8 amu^½ Å in mass-weighted distance, and give 1.40 eV to phonons, so the emission peaks at 1.21 eV. Of that relaxation, 0.35 eV is the correction for the cell's size, mostly for the ions' polarisation beyond it. The motion and its forces are only those within the cell. By the forces that set off that motion, the phonons' mean energy is 53 meV, and so the Huang–Rhys factor is 26. That makes the band 0.64 eV wide at half its height in the cold, and 0.73 eV at 300 K. The two states' parabolas cross 0.26 eV up, which is the classical barrier to capture without light. Any error in HSE06's gap passes into these energies.", "At a charge of +4 and 0 at least one starting structure didn't settle, or rearranged the whole cell, and is left out. At a charge of 0 or above, the vacancy's holes can bond the anions around it in many ways. So further starting structures brought those anions together, or moved one towards the empty site. The most promising new structures, if any, were also relaxed in r²SCAN, and count where it finds them clearly lower. A still lower one isn't ruled out.", "The levels on the other site are only for information, and are from r²SCAN's energies, counted from HSE06's valence-band top. On Sr1 it costs 0.12 eV more in mid-gap, and has (+2/0) at 0.70 eV; (0/−1) at 1.42 eV; (−1/−2) at 1.60 eV.", "These further numbers aren't settled. A state at a charge of +3 isn't counted, since this method can't put a further, loosely held hole on the same footing as the trapped first one. If it is counted, then by r²SCAN's own states, at +4, +3, +2, +1, 0, −1 and −2, without the trapped one, the metastable (0/−1) lies 0.40 eV above the valence-band top, (+3/+2) lies 0.46 eV above the valence-band top and (+2/−1) lies 0.55 eV above the valence-band top."], "on_the_method": {"known_error": "This sort of defect wasn't checked systematically, but donors' levels deeper than 0.1 eV were 0.4 eV from measured ones on average, and anion vacancies' 0.6 eV; formation energies were 0.5 eV off for Schottky and Frenkel pairs, nearly all in halides, and a like calculation of neutral oxygen vacancies was 0.8 eV off."}}, "run_times": {"this_property": ["Our DFT code, r²SCAN single point (56 atoms, 16 k-points): 11 s on 16 vCPUs (AMD EPYC).", "Our DFT code, HSE06 single point with band energies (56 atoms, 8 k-points, bands at 5 k-points): 5.8 min on 32 vCPUs (AMD EPYC).", "Our DFT code, r²SCAN single point with band energies (56 atoms, 36 k-points, bands at 4 k-points): 20 s on 16 vCPUs (AMD EPYC).", "Our DFT code, r²SCAN DFPT Γ-point phonons, permittivity and Born charges with their ground state (56 atoms, 16 k-points, further k-points of its own for the field's response): 9.4 min on 16 vCPUs (AMD EPYC).", "pydefect, finite-size charge corrections, 86 runs: 2 to 4 s each on 4 vCPUs, summing to 3.5 min.", "Its runs, timed or not, include those on the perfect crystal, and any on an element, but not those behind its hull of competing phases."]}}